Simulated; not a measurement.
{"formula": "BaCd2", "space_group": "Imma", "property": "relaxed structure and formation energy", "method": {"name": "r²SCAN", "program": "dft", "known_error": "On alloys and other crystals with few anions or none in our tests, it missed measured formation enthalpies by 0.05 eV per atom and volumes by 1.5% on average. Its competing phases and elements may have used one too. Put on one zero, their energies agreed within 0.13 meV per atom in nine of ten, but about one magnetic run in fifty ended in another state."}, "notes": ["A learned potential took the relaxation's first steps, and DFT finished it. No distortion of lower symmetry was looked for, except any that an order of spins or orbitals brings, so the crystal may be unstable against one.", "The hull is built from a list of measured and predicted phases of these elements, in the same method. Most of those were relaxed by a learned potential and then loosely by DFT, which in a few left the potential's cell as it was.", "The states at the Fermi level are averaged over about 0.1 eV.", "The formation energy is relative to bcc Ba and hcp Cd."], "values": {"formation_energy_eV_per_atom": -0.378, "energy_above_hull_meV_per_atom": 0, "cohesive_energy_eV_per_atom": 1.77, "band_gap_eV": 0.0, "states_at_fermi_level_per_eV_per_atom": 0.58, "unenhanced_sommerfeld_coefficient_mJ_per_K2_per_mol_of_atoms": 1.37, "density_g_per_cm3": 6.29, "volume_Å3_per_atom": 31.84, "magnetic_order": "none", "dimensions_of_bonding": 3, "is_polar": false, "nearest_neighbours_Å": {"Cd–Cd": 3.0, "Ba–Cd": 3.57}, "neighbours": {"Ba": "12 Cd at 3.57 to 3.88 Å and 4 Ba (2 at 4.29 and 2 at 4.32 Å)", "Cd": "4 Cd (1 at 3.00, 2 at 3.03 and 1 at 3.10 Å) and 6 Ba at 3.57 to 3.88 Å"}, "lowest_mixture_of_other_formulas": [{"formula": "Ba3Cd8", "space_group": "Immm", "share_of_atoms": 0.733, "formation_energy_eV_per_atom": -0.331, "structure_is_from": "Alexandria"}, {"formula": "BaCd", "space_group": "Pm-3m", "share_of_atoms": 0.267, "formation_energy_eV_per_atom": -0.346, "structure_is_from": "the Materials Project"}], "energy_above_that_mixture_meV_per_atom": -43}, "structure": {"cell": {"a": 5.292, "b": 8.455, "c": 8.541}, "sites": [["Ba", "4e", 0, 0.25, 0.0522], ["Cd", "8h", 0, 0.0669, 0.663]], "relaxed_in": "r²SCAN", "before_relaxation": {"source": "a calculated one from the Materials Project", "space_group": "Imma", "cell": {"a": 5.295, "b": 8.381, "c": 8.656}, "sites": [["Ba", "4e", 0, 0.25, 0.0487], ["Cd", "8h", 0, 0.0625, 0.6641]]}}, "notes_on_the_results": {"notes": ["Another structure of this formula, one built by analogy with a form of BaHg₂, in space group P6/mmm, lies 20 meV per atom above the crystal.", "The relaxed crystal is itself among the listed phases, one from the Materials Project, and the Materials Project or the COD lists a sample in its space group.", "No lower state came from starting with parallel spins."]}, "run_times": {"relaxation_and_ground_state": ["r²SCAN single point, 5 runs (6 atoms): from 11 s (180 k-points, light settings) to 23 s (500 k-points) on 4 vCPUs (AMD EPYC), summing to 81 s.", "r²SCAN relaxation (6 atoms, 180 k-points, 6 steps): 23 s on 4 vCPUs (AMD EPYC).", "r²SCAN single point with band energies (6 atoms, 256 k-points, bands at 228 k-points): 18 s on 16 vCPUs (AMD EPYC).", "Together these used 12 vCPU-minutes."]}}